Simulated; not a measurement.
{"material": "La2InGe2", "space_group": "P4/mbm (127)", "method": "Plane-wave PAW DFT in our DFT code, on a perfect, fully ordered crystal, which may really be disordered, or stable only at another pressure or temperature. The main method, r²SCAN, relaxed it at 0 K within its space group, and searched its primitive cell for a lower electronic or magnetic state. Its Fermi surface is in r²SCAN, PBEsol, LAK (the meta-GGA of Lebeda, Aschebrock and Kümmel), HSE06 and r²SCAN with spin–orbit coupling, all from that structure and any moments, with no further search. Spin–orbit coupling is left out unless it's named. The interpolated bands were cut into sheets at a row of energies, for a thermal mean at 295 K, and Chambers's formula was summed over the electrons' semiclassical orbits on them, without magnetic breakdown. Except in any section on phonons, the scattering isn't calculated. Every state is assumed to have either the same mean free path λ or the same relaxation time, whose size then cancels from the weak-field Hall coefficient. In r²SCAN with spin–orbit coupling the sheets are the program's coarser ones, since the run with the usual ones failed. The Hall tensors for assumed scattering in r²SCAN with spin–orbit coupling, at 295 K, and any bands' parts of them, come instead from further runs, in which our own code summed the weak-field limit of Chambers's formula over the sheets' triangles, with no orbits. Those sheets were cut at the usual accuracy, though in r²SCAN with spin–orbit coupling without the program's optional refinement.", "definitions": "The Hall tensor R is that of E = (R B) × J, and is negative for electrons. Its mean is a third of its trace. The Hall density is 1/|eR|, from that mean, and counts the carriers only for a single round pocket. ρλ is the resistivity times an equal path, and its mean is that of the mean conductivity. The Hall mobility is the size of the mean R over the mean resistivity, so in an anisotropic metal it mixes directions. It's left out where the anisotropy is extreme, or puts it above the mobility for every choice of axes. The ballistic conductance is per area of the named plane. x lies along a, y in the plane of a and b, and z at right angles to both.", "tests": "Our tests, as shares of a Hall tensor's largest component (or of 0.5e-10 m³/C, if that is more), for assumed scattering: in the main method, finer meshes and sheets moved about 4,000 metals' tensors at 0 K by a median 0.3%, about one in 100 by over 10%, and the worst by 56%. Our own sum over the triangles stands in for the orbits where the usual sheets failed, where ρλ differs over tenfold between directions, or where the tensors at 0 and 295 K lie very far apart. In PBEsol, VASP with BoltzTraP2 repeated 131 cells of up to 8 atoms within a median 2.5% for equal paths and 5% for equal times, though a tenth were over about 20% off, and the worst 73%. The finer settings moved the mean transverse magnetoresistance at 100 T nm by a median 0.3% of itself and up to 20%, where it's over 0.001%. HSE06's k-mesh is twice as coarse as the others', and neither it nor the phonons' meshes were tested.", "lab_check": "Our Hall coefficients missed their lab check, which was fixed beforehand for equal paths. In 15 nonmagnetic compounds at room temperature, two of them silicides and none an aluminide, the main method's differed from the measured ones by a median 59%, with one sign wrong, and 5 of 14 elements' signs were wrong too. For equal times the compounds' differed by 57%, with no sign wrong. With the phonons' own scattering they differed by 39%, with no sign wrong, in the 14 that gave a value. Most of the measurements are of films or were read off figures, and three doubtful ones were left out. Other studies of three of our worst misses, which we looked for only afterwards, differ from those used by up to tenfold and lie nearer to ours, so these figures may overstate our errors up to twofold.", "series": ["Crystals in P4/mbm with 2 In, 4 La and 4 X in the primitive cell: Hall coefficients"], "doubts": ["Some of these results are doubtful; see the notes after them."], "with_the_phonons'_scattering": "Its phonons weren't calculated, so its stability is unchecked too.", "Hall_coefficient_at_295_K_for_assumed_scattering_1e-10_m3_C": {"r²SCAN": {"equal_mean_free_paths": {"field along a": -1.81, "field along c": 7.06, "mean": 1.14}, "equal_relaxation_times": {"field along a": -2.9, "field along c": 5.12, "mean": -0.229}}, "PBEsol": {"equal_mean_free_paths": {"field along a": -0.271, "field along c": 4.7, "mean": 1.39}, "equal_relaxation_times": {"field along a": -2.1, "field along c": 4.34, "mean": 0.043}}, "LAK": {"equal_mean_free_paths": {"field along a": -0.989, "field along c": 5.73, "mean": 1.25}, "equal_relaxation_times": {"field along a": -2.19, "field along c": 3.88, "mean": -0.166}}, "HSE06": {"equal_mean_free_paths": {"field along a": -0.892, "field along c": 5.37, "mean": 1.2}, "equal_relaxation_times": {"field along a": -2.25, "field along c": 4.77, "mean": 0.094}}, "r²SCAN with spin–orbit coupling": {"equal_mean_free_paths": {"field along a": -1.99, "field along c": 7.61, "mean": 1.21}, "equal_relaxation_times": {"field along a": -3.57, "field along c": 5.15, "mean": -0.661}}}, "its_mean_for_equal_paths": {"sign": "All 5 methods with a value have it positive, though they share that assumption.", "range_across_methods_1e-10_m3_C": 0.25, "as_percent_of_their_mean_size": 20.0, "equal_times_give_the_opposite_sign_in": ["r²SCAN", "LAK", "r²SCAN with spin–orbit coupling"]}, "from_that_mean": {"PBEsol": {"sign": "as of holes", "Hall_density_1e22_per_cm3": 4.51, "Hall_density_per_atom": 1.2, "Hall_mobility_for_each_nm_of_path_cm2_V_s": 0.598}, "HSE06": {"sign": "as of holes", "Hall_density_1e22_per_cm3": 5.22, "Hall_density_per_atom": 1.39, "Hall_mobility_for_each_nm_of_path_cm2_V_s": 0.51}}, "by_band_in_r²SCAN_for_equal_paths": {"about": "The bands near the Fermi level, upwards in energy, but for those with next to no part. Two that a screw axis sticks together on a face of the zone count as one.", "bands": [{"percent_of_the_conductivity": 98.5, "part_of_the_mean_Hall_coefficient_1e-10_m3_C": 2.09}, {"percent_of_the_conductivity": 1.5, "part_of_the_mean_Hall_coefficient_1e-10_m3_C": -0.945}]}, "magnetoresistance": {"about": "The rise of the resistivity in a field, in % and to no finer than 0.001, for equal paths. It depends only on the field times the path. A mean is over fields and currents along x, y and z. These values have no lab check.", "transverse_mean": {"r²SCAN": {"100 T nm": 1.3, "1000 T nm": 30.0}, "PBEsol": {"100 T nm": 1.3, "1000 T nm": 35.0}, "LAK": {"100 T nm": 1.3, "1000 T nm": 31.0}, "HSE06": {"100 T nm": 1.2, "1000 T nm": 33.0}, "r²SCAN with spin–orbit coupling": {"100 T nm": 3.5, "1000 T nm": 70.0}}, "longitudinal_mean": {"r²SCAN": {"100 T nm": 0.61, "1000 T nm": 15.0}, "PBEsol": {"100 T nm": 0.6, "1000 T nm": 14.0}, "LAK": {"100 T nm": 0.59, "1000 T nm": 15.0}, "HSE06": {"100 T nm": 0.58, "1000 T nm": 15.0}, "r²SCAN with spin–orbit coupling": {"100 T nm": 0.58, "1000 T nm": 9.9}}, "in_r²SCAN_at_100_T_nm": {"field along x": {"current along x": 0.82, "current along y": 1.9, "current along z": 0.65}, "field along y": {"current along x": 1.9, "current along y": 0.82, "current along z": 0.65}, "field along z": {"current along x": 1.2, "current along y": 1.2, "current along z": 0.18}}}, "Fermi_surface": {"r²SCAN": {"rho_lambda_1e-16_ohm_m2": {"along a": 34.1, "along c": 14.6, "mean": 23.6}, "mean_speed_1e5_m_s": 4.79, "ballistic_conductance_1e15_S_m2": {"(001)": 0.416, "(100)": 0.251, "(110)": 0.242, "(101)": 0.393, "(111)": 0.373}}, "PBEsol": {"rho_lambda_1e-16_ohm_m2": {"along a": 31.3, "along c": 15.2, "mean": 23.2}, "mean_speed_1e5_m_s": 4.38, "ballistic_conductance_1e15_S_m2": {"(001)": 0.407, "(100)": 0.266, "(110)": 0.261, "(101)": 0.39, "(111)": 0.372}}, "LAK": {"rho_lambda_1e-16_ohm_m2": {"along a": 33.5, "along c": 15.1, "mean": 23.8}, "mean_speed_1e5_m_s": 4.89, "ballistic_conductance_1e15_S_m2": {"(001)": 0.405, "(100)": 0.256, "(110)": 0.243, "(101)": 0.386, "(111)": 0.366}}, "HSE06": {"rho_lambda_1e-16_ohm_m2": {"along a": 32.6, "along c": 15.0, "mean": 23.4}, "mean_speed_1e5_m_s": 5.61, "ballistic_conductance_1e15_S_m2": {"(001)": 0.411, "(100)": 0.261, "(110)": 0.252, "(101)": 0.391, "(111)": 0.371}}, "r²SCAN with spin–orbit coupling": {"rho_lambda_1e-16_ohm_m2": {"along a": 34.7, "along c": 14.6, "mean": 23.8}, "mean_speed_1e5_m_s": 4.72, "ballistic_conductance_1e15_S_m2": {"(001)": 0.415, "(100)": 0.247, "(110)": 0.238, "(101)": 0.392, "(111)": 0.371}}}, "at_0_K": {"Hall_coefficient_1e-10_m3_C": {"r²SCAN": {"equal_mean_free_paths": {"field along a": -2.46, "field along c": 5.65, "mean": 0.244}, "equal_relaxation_times": {"field along a": -3.22, "field along c": 4.76, "mean": -0.562}}}, "largest_change_of_a_component_with_finer_meshes_and_sheets_in_r²SCAN": {"equal_mean_free_paths": {"1e-10_m3_C": 0.007, "percent_of_the_largest_component": 0.1}, "equal_relaxation_times": {"1e-10_m3_C": 0.014, "percent_of_the_largest_component": 0.3}}}, "copper_calculated_likewise": {"Hall_coefficient_at_295_K_1e-10_m3_C": {"with_the_phonons'_scattering": {"r²SCAN": -0.399, "PBEsol": -0.389, "RPBE": -0.477}, "equal_mean_free_paths": {"r²SCAN": -0.357, "PBEsol": -0.358, "LAK": -0.35, "HSE06": -0.375}, "equal_relaxation_times": {"r²SCAN": -0.452, "PBEsol": -0.453, "LAK": -0.444, "HSE06": -0.472}}, "transverse_magnetoresistance_at_100_T_nm_percent": {"r²SCAN": 0.027, "PBEsol": 0.027, "LAK": 0.027, "HSE06": 0.028}}, "structure_in_r²SCAN": {"conventional_cell": {"lengths_A": [7.7177, 7.7177, 4.4529], "angles_deg": [90.0, 90.0, 90.0]}, "primitive_vectors_A": [[7.7177, 0.0, 0.0], [0.0, 7.7177, 0.0], [0.0, 0.0, 4.4529]], "fractional_sites": [["La", 0.1809, 0.6809, 0.0], ["La", 0.8191, 0.3191, 0.0], ["La", 0.3191, 0.1809, 0.0], ["La", 0.6809, 0.8191, 0.0], ["In", 0.0, 0.0, 0.5], ["In", 0.5, 0.5, 0.5], ["Ge", 0.3846, 0.8846, 0.5], ["Ge", 0.6154, 0.1154, 0.5], ["Ge", 0.1154, 0.3846, 0.5], ["Ge", 0.8846, 0.6154, 0.5]]}, "notes_on_the_results": {"doubts": ["In HSE06 the program warned of a possible lower state, with a gap or unpaired spins, though true metals can get that warning too. None was searched for.", "The mean Hall coefficient's sign depends on the scattering: r²SCAN's for equal paths is the opposite of that for equal times, and so may be wrong.", "In r²SCAN its ρλ differs 2.3-fold between directions, so a polycrystal's Hall coefficient can lie far from this mean."]}, "run_times": ["r²SCAN relaxation of the crystal, with a search for lower electronic states, in our DFT code (10 atoms): 282 s on 32 vCPUs (Intel Xeon).", "r²SCAN Fermi sheets at 295 K, with their orbits in a magnetic field, in our DFT code (10 atoms): 108 s on 16 vCPUs (Intel Xeon).", "r²SCAN Fermi sheets at 0 K, with their orbits in a magnetic field, in our DFT code, 2 runs (10 atoms): 17 to 33 s each on 16 vCPUs (AMD EPYC).", "PBEsol Fermi sheets at 295 K, with their orbits in a magnetic field, in our DFT code (10 atoms): 189 s on 16 vCPUs (Intel Xeon).", "LAK Fermi sheets at 295 K, with their orbits in a magnetic field, in our DFT code (10 atoms): 95 s on 16 vCPUs (Intel Xeon).", "HSE06 Fermi sheets at 295 K, with their orbits in a magnetic field, in our DFT code (10 atoms): 378 s on 16 vCPUs (Intel Xeon).", "r²SCAN with spin–orbit coupling Fermi sheets at 295 K, with their orbits in a magnetic field, in our DFT code, in which at least one calculation stopped for want of memory: 311 s on 16 vCPUs (Intel Xeon).", "r²SCAN with spin–orbit coupling Fermi sheets at 295 K, with their orbits in a magnetic field, in our DFT code (10 atoms): 98 s on 16 vCPUs (Intel Xeon).", "r²SCAN with spin–orbit coupling Fermi sheets at 295 K, for the sum over their triangles, in our DFT code (10 atoms): 66 s on 16 vCPUs (AMD EPYC)."]}